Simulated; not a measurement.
{"formula": "Mg2Pd3Ga2", "space_group": "C2/m", "property": "Bader charges", "method": {"name": "r²SCAN, with Bader's analysis of the density", "program": "our DFT code", "known_error": "In our tests on over 100 crystals, our DFT code's and VASP's mean charges of an element differed by 0.01 e in the median, and by about 0.3 e at most, in perchlorates, where our DFT code's match a calculation with all the electrons."}, "notes": ["A Bader charge is not an oxidation state: in a salt it's usually smaller, and in an alloy it also counts how the atoms share the space.", "Our own script averages the atoms' charges, and gives any maximum of the density on a bond between two like atoms of a non-metal or metalloid to those atoms.", "Electrons between the atoms, as in an electride, count as an atom's unless the density has a maximum there."], "structure": {"cell": {"a": 9.62, "b": 4.386, "c": 5.218, "beta": 92.41}, "sites": [["Mg", "4i", 0.4154, 0, 0.7456], ["Pd", "2a", 0, 0, 0], ["Pd", "4i", 0.2864, 0, 0.2022], ["Ga", "4i", 0.132, 0, 0.5999]], "relaxed_in": "r²SCAN", "starting_structure": "a calculated one from the Alexandria database"}, "values": {"mean_charges_e": {"Mg": 1.6, "Pd": -1.05, "Ga": -0.02}, "mean_basin_volumes_Å3": {"Mg": 5.7, "Pd": 21.9, "Ga": 16.5}}, "ground_state": {"method": "r²SCAN", "program": "our DFT code", "energy_above_hull_meV_per_atom": 71, "magnetic_order": "none"}, "notes_on_the_results": {"notes": ["The remaining notes are on the crystal's structure and ground state.", "Another structure of this formula, one from Alexandria in space group C2/m too but with its atoms arranged differently, lies 50 meV per atom below the crystal."]}, "run_times": {"this_property": ["Our DFT code, r²SCAN single point with Bader charges (7 atoms, 864 k-points): 9 s on 16 vCPUs (Intel Xeon)."]}}